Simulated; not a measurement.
{"subject": "A step of wet etching: the Si–O bond of Si(OH)F₂–OSiH₃, attacked in water by HF with H₃O⁺, with 3 further water molecules", "context": "The cluster is a free molecule that stands for one site of SiO₂, with no lattice to hold it. The etchant is met in acidified HF. Clusters and etchants are crossed systematically, so this needn't be a workable etch, and one step's rate isn't a film's etch rate.", "cluster_smiles": "O[Si:1](F)(F)[O:2][SiH3]", "etchant_smiles": "[FH:3].[OH3+]", "numbered_atoms": "1 is the centre, 2 leaves it, and 3 or an atom like it attacks. Protons on N, O, S and halogens are free to move, so the names are of the starting forms.", "total_charge": 1, "method": {"search": "A learned potential (OrbMol-v2), with a correction for the solvent that we fitted to DFT, searched at random for the complexes, intermediates and saddles, with protons passing directly or by way of the other molecules. It kept only paths on which the named etchant breaks the named bond, though a water may bind the centre too, and which leave the cluster's other bonds whole. So an attack by another of the molecules, on another bond or on a capping group may be faster. Most of that search ran on a quicker network that we taught to copy the potential, which then refined the lowest. All structures are closed shells, so no path by way of radicals, or of the solid's own electrons and holes, was searched.", "structures_and_vibrations": "B3LYP-D4 in PySCF, in a C-PCM continuum of water with SMD's radii (but at least 2 Å for metals), then converged the lowest candidates, followed each saddle downhill to both its ends by relaxations in short steps, and gave the vibrations, by differences of its forces. Its basis is def2-SVP on H to F, and def2-TZVP on heavier atoms without the main groups' f functions, with diffuse functions on N, chalcogens and halogens. Every structure, vibration and energy here is from DFT or beyond. ", "energies": "Final energies are single points by PySCF, in the def2-TZVPD basis with density fitting, in SMD's continuum of water at 25 °C, with SMD18's radii for Br and I and at least 2 Å for each metal. Elements past Kr have def2's scalar-relativistic core potentials, and there is no other relativity, no spin–orbit coupling and no counterpoise correction. The second continuum is C-PCM, with 1.2 times the van der Waals radii (1.32 Å for H, and at least 2.4 Å for metals) and no surface tensions. The values in a vacuum are on the same structures. There most ions with two or more negative charges don't bind their last electrons, which only the basis holds in. CCSD(T) is a composite estimate of its basis limit in a vacuum, with ωB97M-V's solvation energy added: Hartree–Fock in quadruple zeta, MP2's correlation extrapolated from triple and quadruple zeta (both by PySCF), and Psi4's DLPNO-CCSD(T) less its local MP2 in triple zeta, with its normal cut-offs, but for a tight one on pairs and looser ones on triples. The bases are jun-cc-pV(n+d)Z for H, B to F and Al to Cl, cc-pwCVnZ for the d block, and aug-cc-pwCVnZ less its highest diffuse shell for the heavier p block, with core potentials from Cu on. The d block's outer cores and the heavier p block's d shells are correlated, and other cores are frozen. On 14 small reactions of ours, the local approximation was 0.014 eV (0.6% of their mean size) from canonical CCSD(T) on average, and at most 0.04 eV (3%), and bound every complex a little too weakly. ωB97M-V was repeated in def2-QZVPPD, as a check of the basis. Psi4 repeated ωB97M-V as a second code, with PCMSolver's IEF-PCM on the same spheres, in the median of five tilings. It began from PySCF's orbitals in a small basis, and took from PySCF SMD's surface tensions and any core potentials' integrals.", "charges_and_bond_orders": "Charges, Wiberg's bond orders (both in intrinsic atomic orbitals) and frontier levels are ωB97M-V's in SMD. Atoms are numbered by their lines in that point's own structure, and angles are in degrees.", "free_energies": "A free energy adds to each method's energy the zero-point and thermal terms of a rigid rotor and harmonic oscillator, with Grimme's free-rotor entropy for soft modes, at 1 mol/L. Each state is the lowest arrangement that was found for it, with no symmetry number or entropy of conformers, so values are for one bond. Changes of conformer and of hydrogen bonds, the moves of protons away from an intermediate's centre or within the reactants' and products' complexes, and a metal's uptake of water are all taken to be fast.", "barriers_and_rates": "The barrier is the largest rise in free energy along the path, from the separate reactants, their complex, or any intermediate that is reached before that rise's top. B3LYP-D4, with estimated thermal terms, judges which minima off the path are so reached. But where such a minimum seemed deep enough to raise the barrier, and its way in lay within about 30 kJ/mol of that top, ωB97M-V at 25 °C settles it for all methods. Every method's barrier is along the path that is lowest by ωB97M-V, which needn't be its own lowest. Rates are Eyring's, with no tunnelling or recrossing. The continuum is that of pure water at 25 °C at every temperature, which is a rough stand-in for a hot or concentrated bath, and its own entropy is counted in the energy. Bringing molecules together costs a gas's entropy here, so a barrier from the separate reactants probably grows too fast with temperature, by roughly 15 kJ/mol in 100 K, and these rates give no reliable activation energy."}, "known_errors": "These calculations missed their check against measurements, in every method. On 31 measured rates of molecules in water, ωB97M-V's barriers are 13 kJ/mol (17%) off on average, which is over a hundredfold in rate. It orders 49 of 53 clearly different pairs of molecules' rates rightly, but its differences are about as far off as the measured ones are large. Against 19 etch rates of Si, Ge and their compounds, each taken as one site's barrier, it's 27 kJ/mol (30%) off, and orders only 16 of 21 clear pairs rightly, so it doesn't predict selectivities. Its 22 activation energies are 30 kJ/mol (51%) too low on average. No molecule tested an oxidation, fluoride's attack on Si, or any bond of Si or Ge but Si–O, and nothing tested HfO₂, ZrO₂, a low-k film or any III–V compound but AlN. For Si–O bonds, ωB97M-V's barriers are 13 kJ/mol (19%) too high on average for four methylsiloxanes with H₃O⁺ and OH⁻, but 30 (30%) too low against six etch rates of silica. In our own tests, three new searches in place of the one, with an earlier and less thorough way of following them up, moved 102 barriers by 4 kJ/mol (6%) on average, 13 of them by over 10, and by at most 26. Converging and vibrating the structures again in a triple-zeta basis on every atom moved 21 smaller cases' barriers by 1.2 kJ/mol (1.4%) on average, and by at most 4. The forces leave out the grid's response. Adding it, on a finer grid, moved 34 structures' free energies by 0.3 kJ/mol on average (0.4% of a typical barrier), and by at most 3.", "separate_reactants": {"about": "The zero of every level is the cluster alone at 1 mol/L, and the etchant together with its waters at 1 mol/L, each in the continuum. That leaves out the coming together of HF and H₃O⁺ from a dilute bath, whose free energy is +21 kJ/mol by ωB97M-V at 1 mol/L, from three waters round each.", "cluster": {"centre": "Si2", "centre's_charge": 2.09, "centre's_neighbours": [{"atoms": "Si2–O5", "group": "O(Si), which leaves", "length_ang": 1.585, "bond_order": 0.78, "charge": -1.02, "hydrogen_bonds_accepted": 0}, {"atoms": "Si2–O1", "group": "OH", "length_ang": 1.609, "bond_order": 0.79, "charge": -0.91, "hydrogen_bonds_accepted": 0, "angle_from_the_leaving_atom": 111}, {"atoms": "Si2–F3", "group": "F", "length_ang": 1.598, "bond_order": 0.64, "charge": -0.58, "hydrogen_bonds_accepted": 0, "angle_from_the_leaving_atom": 110}, {"atoms": "Si2–F4", "group": "F", "length_ang": 1.598, "bond_order": 0.64, "charge": -0.58, "hydrogen_bonds_accepted": 0, "angle_from_the_leaving_atom": 110}], "highest_filled_eV": -11.554, "lowest_empty_eV": 0.622, "imaginary_modes_counted_as_real_per_cm": ["61i"]}, "etchant_with_its_waters": {"molecules": "HF + H₃O⁺ + 3 H₂O", "highest_filled_eV": -12.274, "imaginary_modes_counted_as_real_per_cm": ["30i"]}}, "mechanism": "associative: the centre takes a new group, and the bond breaks afterwards", "lowest_path_found": [{"point": "the reactants' complex", "molecules": "Si₂H₄O₂F₂ + HF + H₃O⁺ + 3 H₂O", "free_energy_at_25_C_kJ_per_mol": {"ωB97M-V": 27.5, "PBE0-D3(BJ)": 26.9, "r²SCAN-D4": 27.1, "LC-ωPBE-D3(BJ)": 29.4, "CCSD(T)": 29.5, "ωB97M-V in C-PCM": 32.9}, "energy_without_thermal_terms_by_ωB97M-V_kJ_per_mol": -37.1, "centre": "Si2", "centre's_charge": 2.07, "centre's_neighbours": [{"atoms": "Si2–O5", "group": "O(Si), which leaves", "length_ang": 1.589, "bond_order": 0.78, "charge": -1.01, "hydrogen_bonds_accepted": 0}, {"atoms": "Si2–O1", "group": "OH", "length_ang": 1.609, "bond_order": 0.78, "charge": -0.9, "hydrogen_bonds_accepted": 1, "angle_from_the_leaving_atom": 113}, {"atoms": "Si2–F3", "group": "F", "length_ang": 1.599, "bond_order": 0.64, "charge": -0.58, "hydrogen_bonds_accepted": 0, "angle_from_the_leaving_atom": 108}, {"atoms": "Si2–F4", "group": "F", "length_ang": 1.597, "bond_order": 0.64, "charge": -0.57, "hydrogen_bonds_accepted": 0, "angle_from_the_leaving_atom": 112}]}, {"point": "saddle 1", "what": "Between the two ends of its descents, Si2–F7 forms and H25 moves from F7 to O8.", "unstable_mode_per_cm": "188i", "that_mode_mostly_changes": ["Si2–F7", "F7–H25"], "free_energy_at_25_C_kJ_per_mol": {"ωB97M-V": 45.9, "PBE0-D3(BJ)": 52.1, "r²SCAN-D4": 43.7, "LC-ωPBE-D3(BJ)": 53.3, "CCSD(T)": 53.6, "ωB97M-V in C-PCM": 58.2}, "energy_without_thermal_terms_by_ωB97M-V_kJ_per_mol": -24.6, "centre": "Si2", "centre's_charge": 2.04, "centre's_neighbours": [{"atoms": "Si2–O5", "group": "O(Si), which leaves", "length_ang": 1.602, "bond_order": 0.77, "charge": -1.01, "hydrogen_bonds_accepted": 0}, {"atoms": "Si2–O1", "group": "OH", "length_ang": 1.642, "bond_order": 0.72, "charge": -0.86, "hydrogen_bonds_accepted": 1, "angle_from_the_leaving_atom": 120}, {"atoms": "Si2–F3", "group": "F", "length_ang": 1.6, "bond_order": 0.64, "charge": -0.57, "hydrogen_bonds_accepted": 0, "angle_from_the_leaving_atom": 116}, {"atoms": "Si2–F4", "group": "F", "length_ang": 1.625, "bond_order": 0.6, "charge": -0.6, "hydrogen_bonds_accepted": 0, "angle_from_the_leaving_atom": 102}, {"atoms": "Si2–F7", "group": "F", "length_ang": 2.314, "bond_order": 0.17, "charge": -0.58, "hydrogen_bonds_accepted": 2, "angle_from_the_leaving_atom": 80}], "other_changing_bonds": [{"atoms": "F7–H25", "length_ang": 1.247, "bond_order": 0.31}, {"atoms": "O8–H25", "length_ang": 1.118, "bond_order": 0.51}]}, {"point": "intermediate 1", "what": "an adduct", "molecules": "Si₂H₄O₂F₃⁻ + 2 H₃O⁺ + 2 H₂O", "free_energy_at_25_C_kJ_per_mol": {"ωB97M-V": 24.8, "PBE0-D3(BJ)": 30.0, "r²SCAN-D4": 23.4, "LC-ωPBE-D3(BJ)": 29.4, "CCSD(T)": 30.2, "ωB97M-V in C-PCM": 39.5}, "energy_without_thermal_terms_by_ωB97M-V_kJ_per_mol": -52.3, "centre": "Si2", "centre's_charge": 2.02, "centre's_neighbours": [{"atoms": "Si2–O5", "group": "O(Si), which leaves", "length_ang": 1.678, "bond_order": 0.64, "charge": -0.99, "hydrogen_bonds_accepted": 1}, {"atoms": "Si2–O1", "group": "OH", "length_ang": 1.686, "bond_order": 0.65, "charge": -0.83, "hydrogen_bonds_accepted": 1, "angle_from_the_leaving_atom": 120}, {"atoms": "Si2–F3", "group": "F", "length_ang": 1.633, "bond_order": 0.61, "charge": -0.59, "hydrogen_bonds_accepted": 0, "angle_from_the_leaving_atom": 118}, {"atoms": "Si2–F4", "group": "F", "length_ang": 1.692, "bond_order": 0.5, "charge": -0.62, "hydrogen_bonds_accepted": 1, "angle_from_the_leaving_atom": 91}, {"atoms": "Si2–F7", "group": "F", "length_ang": 1.699, "bond_order": 0.51, "charge": -0.63, "hydrogen_bonds_accepted": 0, "angle_from_the_leaving_atom": 91}]}, {"point": "saddle 2", "what": "Between the two ends of its descents, H22 moves from O9 to O5.", "unstable_mode_per_cm": "544i", "that_mode_mostly_changes": ["O5–H22", "O9–H22"], "free_energy_at_25_C_kJ_per_mol": {"ωB97M-V": 34.4, "PBE0-D3(BJ)": 35.7, "r²SCAN-D4": 29.7, "LC-ωPBE-D3(BJ)": 34.4, "CCSD(T)": 40.4, "ωB97M-V in C-PCM": 43.3}, "energy_without_thermal_terms_by_ωB97M-V_kJ_per_mol": -23.4, "centre": "Si2", "centre's_charge": 2.04, "centre's_neighbours": [{"atoms": "Si2–O5", "group": "OH(Si), which leaves", "length_ang": 1.803, "bond_order": 0.47, "charge": -0.91, "hydrogen_bonds_accepted": 0}, {"atoms": "Si2–O1", "group": "OH", "length_ang": 1.668, "bond_order": 0.68, "charge": -0.85, "hydrogen_bonds_accepted": 1, "angle_from_the_leaving_atom": 89}, {"atoms": "Si2–F3", "group": "F", "length_ang": 1.673, "bond_order": 0.55, "charge": -0.63, "hydrogen_bonds_accepted": 0, "angle_from_the_leaving_atom": 178}, {"atoms": "Si2–F4", "group": "F", "length_ang": 1.633, "bond_order": 0.59, "charge": -0.58, "hydrogen_bonds_accepted": 0, "angle_from_the_leaving_atom": 88}, {"atoms": "Si2–F7", "group": "F", "length_ang": 1.625, "bond_order": 0.61, "charge": -0.59, "hydrogen_bonds_accepted": 0, "angle_from_the_leaving_atom": 89}], "other_changing_bonds": [{"atoms": "O5–H22", "length_ang": 1.206, "bond_order": 0.41}, {"atoms": "O9–H22", "length_ang": 1.211, "bond_order": 0.41}], "other_imaginary_modes_counted_as_real_per_cm": ["25i", "8i"]}, {"point": "intermediate 2", "what": "an adduct", "molecules": "Si₂H₅O₂F₃ + H₃O⁺ + 3 H₂O", "free_energy_at_25_C_kJ_per_mol": {"ωB97M-V": 24.3, "PBE0-D3(BJ)": 28.4, "r²SCAN-D4": 25.4, "LC-ωPBE-D3(BJ)": 26.9, "CCSD(T)": 27.9, "ωB97M-V in C-PCM": 31.7}, "energy_without_thermal_terms_by_ωB97M-V_kJ_per_mol": -42.4, "centre": "Si2", "centre's_charge": 2.04, "centre's_neighbours": [{"atoms": "Si2–O5", "group": "OH(Si), which leaves", "length_ang": 1.838, "bond_order": 0.44, "charge": -0.87, "hydrogen_bonds_accepted": 0}, {"atoms": "Si2–O1", "group": "OH", "length_ang": 1.661, "bond_order": 0.69, "charge": -0.86, "hydrogen_bonds_accepted": 1, "angle_from_the_leaving_atom": 88}, {"atoms": "Si2–F3", "group": "F", "length_ang": 1.621, "bond_order": 0.61, "charge": -0.59, "hydrogen_bonds_accepted": 0, "angle_from_the_leaving_atom": 88}, {"atoms": "Si2–F4", "group": "F", "length_ang": 1.629, "bond_order": 0.59, "charge": -0.58, "hydrogen_bonds_accepted": 0, "angle_from_the_leaving_atom": 86}, {"atoms": "Si2–F7", "group": "F", "length_ang": 1.665, "bond_order": 0.56, "charge": -0.62, "hydrogen_bonds_accepted": 0, "angle_from_the_leaving_atom": 178}]}, {"point": "saddle 3", "what": "Between the two ends of its descents, Si2–O5 breaks.", "unstable_mode_per_cm": "78i", "that_mode_mostly_changes": ["Si2–O5"], "free_energy_at_25_C_kJ_per_mol": {"ωB97M-V": 30.7, "PBE0-D3(BJ)": 39.1, "r²SCAN-D4": 33.2, "LC-ωPBE-D3(BJ)": 42.4, "CCSD(T)": 30.4, "ωB97M-V in C-PCM": 35.2}, "energy_without_thermal_terms_by_ωB97M-V_kJ_per_mol": -36.4, "centre": "Si2", "centre's_charge": 2.1, "centre's_neighbours": [{"atoms": "Si2–O5", "group": "OH(Si), which leaves", "length_ang": 2.659, "bond_order": 0.1, "charge": -0.89, "hydrogen_bonds_accepted": 0}, {"atoms": "Si2–O1", "group": "OH", "length_ang": 1.594, "bond_order": 0.82, "charge": -0.9, "hydrogen_bonds_accepted": 1, "angle_from_the_leaving_atom": 81}, {"atoms": "Si2–F3", "group": "F", "length_ang": 1.589, "bond_order": 0.65, "charge": -0.57, "hydrogen_bonds_accepted": 0, "angle_from_the_leaving_atom": 75}, {"atoms": "Si2–F4", "group": "F", "length_ang": 1.601, "bond_order": 0.63, "charge": -0.58, "hydrogen_bonds_accepted": 0, "angle_from_the_leaving_atom": 175}, {"atoms": "Si2–F7", "group": "F", "length_ang": 1.59, "bond_order": 0.65, "charge": -0.56, "hydrogen_bonds_accepted": 0, "angle_from_the_leaving_atom": 75}]}, {"point": "the products' complex", "molecules": "SiH₃O₂F₃ + SiH₄O + H₃O⁺ + 2 H₂O", "free_energy_at_25_C_kJ_per_mol": {"ωB97M-V": 25.5, "PBE0-D3(BJ)": 30.3, "r²SCAN-D4": 27.4, "LC-ωPBE-D3(BJ)": 31.8, "CCSD(T)": 25.5, "ωB97M-V in C-PCM": 34.2}, "energy_without_thermal_terms_by_ωB97M-V_kJ_per_mol": -49.8, "centre": "Si2", "centre's_charge": 2.05, "centre's_neighbours": [{"atoms": "Si2–O5", "group": "OH(Si), which leaves", "length_ang": 5.007, "bond_order": 0, "charge": -0.87, "hydrogen_bonds_accepted": 1}, {"atoms": "Si2–O1", "group": "OH₂", "length_ang": 1.851, "bond_order": 0.43, "charge": -0.71, "hydrogen_bonds_accepted": 0}, {"atoms": "Si2–F3", "group": "F", "length_ang": 1.663, "bond_order": 0.56, "charge": -0.62, "hydrogen_bonds_accepted": 0}, {"atoms": "Si2–F4", "group": "F", "length_ang": 1.621, "bond_order": 0.61, "charge": -0.59, "hydrogen_bonds_accepted": 0}, {"atoms": "Si2–F7", "group": "F", "length_ang": 1.621, "bond_order": 0.61, "charge": -0.59, "hydrogen_bonds_accepted": 0}, {"atoms": "Si2–O8", "group": "OH", "length_ang": 1.663, "bond_order": 0.69, "charge": -0.86, "hydrogen_bonds_accepted": 1}]}], "barrier": {"at_25_C_kJ_per_mol": {"ωB97M-V": 45.9, "PBE0-D3(BJ)": 52.1, "r²SCAN-D4": 43.7, "LC-ωPBE-D3(BJ)": 53.3, "CCSD(T)": 53.6, "ωB97M-V in C-PCM": 58.2}, "range_over_the_methods_kJ_per_mol": 14.5, "that_range_as_percent_of_ωB97M-V's_barrier": 32, "by_ωB97M-V_it_runs": "from the separate reactants to saddle 1", "its_parts_by_ωB97M-V_kJ_per_mol": {"energy_in_a_vacuum": -9.0, "the_continuum": -15.6, "zero_point_energy": 14.3, "thermal_enthalpy": -1.6, "minus_T_times_entropy": 57.7}, "the_same_rise_by_the_structures'_B3LYP-D4_kJ_per_mol": 49.9, "the_same_rise_in_repeats_kJ_per_mol": {"ωB97M-V/def2-QZVPPD": 47.8, "ωB97M-V by Psi4": 45.7}}, "rates": [{"celsius": 25, "barrier_by_ωB97M-V_kJ_per_mol": 45.9, "log10_of_the_rate_per_second_with_1_mol_per_L_of_etchant_with_its_parts_together": {"ωB97M-V": 4.8, "PBE0-D3(BJ)": 3.7, "r²SCAN-D4": 5.1, "LC-ωPBE-D3(BJ)": 3.5, "CCSD(T)": 3.4, "ωB97M-V in C-PCM": 2.6}}, {"celsius": 80, "barrier_by_ωB97M-V_kJ_per_mol": 56.6, "log10_of_the_rate_per_second_with_1_mol_per_L_of_etchant_with_its_parts_together": {"ωB97M-V": 4.5, "PBE0-D3(BJ)": 3.6, "r²SCAN-D4": 4.8, "LC-ωPBE-D3(BJ)": 3.4, "CCSD(T)": 3.4, "ωB97M-V in C-PCM": 2.7}}], "net_reaction": {"about": "That bond's reaction with the neutral reagent, between separate molecules in the continuum with no explicit water, each at 1 mol/L but for water, which is pure. Against eight measured equilibria, ωB97M-V's net reactions are 28 kJ/mol (109%) too favourable for the four in which HF replaces a borate's OH, and 6 (47%) off on average for the rest. Against the NBS tables (Wagman et al., J. Phys. Chem. Ref. Data 11, Suppl. 2, 1982), ωB97M-V in SMD hydrates a lone HF 14 kJ/mol (43%) too weakly, and a water 4 kJ/mol (16%) too strongly, which by itself makes the side with HF too high.", "smiles": "F + O[Si](F)(F)O[SiH3] >> O[SiH3] + O[Si](F)(F)F", "free_energy_at_25_C_kJ_per_mol": {"ωB97M-V": -18.7, "PBE0-D3(BJ)": -17.5, "r²SCAN-D4": -22.7, "LC-ωPBE-D3(BJ)": -14.8, "CCSD(T)": -18.5, "ωB97M-V in C-PCM": -15.3}, "energy_without_thermal_terms_by_ωB97M-V_kJ_per_mol": -12.4}, "other_saddles_or_held_points": {"about": "These are the structures' own B3LYP-D4 energies, with no thermal terms, above the reactants' complex. None is on the paths above.", "list": [{"between": ["an adduct", "an adduct"], "is_a_saddle": true, "energy_kJ_per_mol": 15.7, "changing_bonds_ang": ["O–H 1.16", "O–H 1.26"]}, {"between": ["an adduct", "an adduct"], "is_a_saddle": true, "energy_kJ_per_mol": 23.1, "changing_bonds_ang": ["Si–O 2.50", "O–H 1.09", "O–H 1.38"]}, {"between": ["intermediate 1", "an adduct"], "is_a_saddle": true, "energy_kJ_per_mol": 24.6, "changing_bonds_ang": ["O–H 1.28", "O–H 1.15"]}, {"between": ["an adduct", "an adduct"], "is_a_saddle": true, "energy_kJ_per_mol": 31.9, "changing_bonds_ang": ["O–H 1.27", "O–H 1.15"]}, {"between": ["intermediate 2", "an adduct"], "is_a_saddle": true, "energy_kJ_per_mol": 33.7, "changing_bonds_ang": ["Si–O 2.81"]}, {"between": ["the products' complex", "an adduct"], "is_a_saddle": true, "energy_kJ_per_mol": 35.5, "changing_bonds_ang": ["Si–O 2.86"]}, {"between": ["the reactants' complex", "an adduct"], "is_a_saddle": true, "energy_kJ_per_mol": 35.7, "changing_bonds_ang": ["O–H 1.47", "Si–F 2.22", "F–H 1.14", "O–H 1.20", "O–H 1.05"]}]}, "starts_in_the_search": 9816, "series": ["Si–OSiH₃, with OH or F on the centre, in which what changes is the number of F groups on the centre", "Si(OH)F₂–OSiH₃ with each etchant"], "structures_ang": {"the separate cluster": ["O -1.799 0.250 1.042", "Si -0.204 0.268 1.256", "F 0.288 1.692 1.790", "F 0.234 -0.749 2.408", "O 0.548 -0.094 -0.092", "Si 0.784 -0.392 -1.704", "H -2.414 0.453 1.764", "H -0.520 -0.711 -2.328", "H 1.712 -1.537 -1.819", "H 1.371 0.819 -2.318"], "the reactants' complex": ["O 0.244 1.229 0.943", "Si -1.254 1.672 0.558", "F -1.600 3.075 1.242", "F -2.313 0.661 1.197", "O -1.466 1.837 -1.008", "Si -1.380 1.328 -2.584", "F 2.757 -1.603 -0.375", "O -1.196 -1.416 -0.695", "O 0.620 -2.238 0.894", "O 2.322 0.704 -0.749", "O 0.646 -0.532 2.890", "H 0.415 0.645 1.735", "H -2.502 0.407 -2.861", "H -1.490 2.538 -3.427", "H -0.079 0.661 -2.814", "H 1.482 -2.057 0.407", "H -1.163 -1.923 -1.523", "H 2.029 0.854 -1.663", "H -2.095 -1.554 -0.353", "H 0.619 -1.644 1.712", "H -0.144 -1.921 0.272", "H 1.555 0.949 -0.173", "H 2.575 -0.573 -0.567", "H 1.478 -0.484 3.391", "H -0.060 -0.615 3.552"], "saddle 1": ["O -1.836 -0.402 0.228", "Si -1.167 -1.245 1.467", "F -0.627 -0.335 2.667", "F -2.507 -1.831 2.176", "O -0.344 -2.588 1.177", "Si 1.115 -3.235 0.720", "F 0.742 -0.330 0.534", "O 1.158 1.955 0.976", "O -0.276 3.290 -0.800", "O -1.012 0.987 -1.844", "O 1.198 -0.196 -2.102", "H -2.807 -0.435 0.181", "H 2.202 -2.713 1.576", "H 1.381 -2.943 -0.705", "H 0.986 -4.697 0.913", "H 1.199 -0.415 -1.141", "H 1.155 -1.049 -2.565", "H 0.615 2.516 0.341", "H 0.876 2.181 1.880", "H -0.995 3.838 -0.442", "H 0.236 3.875 -1.385", "H -1.350 0.472 -1.045", "H -0.779 1.908 -1.508", "H -0.112 0.519 -2.085", "H 0.950 0.873 0.785"], "intermediate 1": ["O 1.697 -1.202 -1.015", "Si 1.913 0.291 -0.262", "F 3.280 0.649 0.557", "F 1.267 -0.394 1.143", "O 0.688 1.436 -0.312", "Si 0.559 2.813 -1.260", "F 2.616 0.920 -1.676", "O -1.602 0.739 0.805", "O -0.137 -2.808 -0.468", "O -0.765 -0.201 2.998", "O -2.330 -1.412 -0.539", "H 1.966 -1.252 -1.946", "H 1.752 3.669 -1.084", "H -0.645 3.512 -0.759", "H 0.372 2.458 -2.684", "H 0.652 -2.141 -0.675", "H -1.932 -0.055 0.277", "H 0.147 -0.325 2.668", "H -1.358 0.392 1.754", "H -0.016 -3.161 0.433", "H -1.014 -2.288 -0.484", "H -0.696 0.431 3.732", "H -0.727 1.019 0.388", "H -3.090 -1.867 -0.136", "H -2.597 -1.224 -1.456"], "saddle 2": ["O 1.781 -0.702 -1.489", "Si 0.544 -1.821 -1.472", "F 1.459 -2.969 -2.274", "F -0.578 -1.857 -2.658", "O -0.485 -0.607 -0.626", "Si -1.769 0.297 -1.242", "F 0.371 -2.803 -0.188", "O 1.060 2.277 1.249", "O -0.036 -0.246 1.721", "O 1.638 1.827 -1.125", "O -2.251 -0.462 3.031", "H 1.719 0.814 -1.262", "H -1.344 0.967 -2.488", "H -2.937 -0.575 -1.485", "H -2.075 1.287 -0.188", "H -2.784 -1.213 2.721", "H -2.810 0.318 2.884", "H 0.683 1.432 1.584", "H 2.611 -0.993 -1.899", "H -0.904 -0.348 2.249", "H 0.599 -0.894 2.072", "H -0.247 -0.456 0.546", "H 2.490 2.235 -1.363", "H 1.430 2.033 -0.097", "H 1.838 2.458 1.801"], "intermediate 2": ["O 1.970 0.599 -0.524", "Si 1.562 2.028 0.217", "F 1.980 2.269 1.764", "F 0.561 3.101 -0.491", "O 0.043 1.190 0.825", "Si -1.575 1.432 0.366", "F 2.904 2.837 -0.343", "O 0.488 -0.618 2.425", "O 0.611 -1.516 -1.169", "O -0.962 -0.901 -3.087", "O -0.662 -2.528 0.880", "H 2.816 0.598 -1.001", "H -1.669 1.351 -1.104", "H -2.034 2.744 0.864", "H -2.310 0.327 1.013", "H 1.112 -0.685 -0.877", "H 0.053 -0.481 3.282", "H -1.636 -1.582 -3.255", "H 0.062 -1.412 2.017", "H -0.051 -1.263 -1.916", "H 0.097 -1.898 -0.384", "H -1.465 -0.090 -2.903", "H 0.228 0.408 1.561", "H -1.628 -2.433 0.834", "H -0.496 -3.477 1.004"], "saddle 3": ["O -1.199 1.438 -0.424", "Si -0.979 1.801 1.112", "F 0.509 1.740 1.666", "F -1.307 3.365 1.190", "O -0.376 -0.788 1.190", "Si -0.951 -1.790 2.381", "F -1.986 1.173 2.171", "O 2.246 -0.855 0.374", "O 0.986 2.172 -2.127", "O -1.162 -0.928 -1.673", "O 1.367 -0.341 -2.025", "H -1.222 0.512 -0.793", "H -2.417 -1.875 2.203", "H -0.642 -1.259 3.732", "H -0.340 -3.136 2.243", "H -1.745 -1.035 -2.443", "H 1.787 -0.535 -1.122", "H 2.797 -0.165 0.781", "H 2.745 -1.682 0.476", "H -1.332 -1.690 -1.094", "H 0.119 2.190 -1.675", "H 0.578 -0.853 0.947", "H 0.826 2.523 -3.018", "H 0.414 -0.670 -1.960", "H 1.285 0.688 -2.114"], "the products' complex": ["O 1.464 -1.143 -0.462", "Si 2.507 -0.001 -1.479", "F 3.518 0.956 -2.389", "F 2.515 -1.179 -2.591", "O -1.579 0.690 1.331", "Si -2.662 1.452 2.344", "F 3.553 -0.037 -0.241", "O 1.264 1.104 -1.469", "O -0.817 -2.008 -1.571", "O 0.792 -0.392 1.977", "O -1.259 0.553 -1.183", "H 1.226 -0.865 0.475", "H -3.750 1.936 1.467", "H -3.188 0.495 3.347", "H -2.010 2.587 3.041", "H -0.780 -2.344 -2.482", "H 1.438 1.934 -1.941", "H -0.294 0.843 -1.306", "H -0.730 0.304 1.677", "H 0.765 -1.133 2.606", "H 0.652 -1.547 -0.880", "H 1.418 0.246 2.360", "H -1.338 -2.657 -1.068", "H -1.455 0.639 -0.175", "H -1.251 -0.433 -1.389"]}, "run_times": ["search by a learned potential (OrbMol-v2) plus a model of solvation (25 atoms): 853 s on 32 vCPUs (AMD EPYC).", "convergence of saddles, with the descents to their ends, by B3LYP-D4 in C-PCM water, in PySCF, 12 runs (25 atoms): 282 to 871 s each on 8 vCPUs (AMD EPYC, Intel Xeon).", "relaxation of the lowest candidates by B3LYP-D4 in C-PCM water, in PySCF, 4 runs (25 atoms): 377 to 474 s each on 8 vCPUs (AMD EPYC, Intel Xeon).", "vibrations by B3LYP-D4 in C-PCM water, in PySCF, 7 runs (25 atoms): 630 to 762 s each on 16 vCPUs (AMD EPYC, Intel Xeon).", "search by a learned potential (OrbMol-v2) plus a model of solvation, 4 runs (2 to 10 atoms): 11 to 237 s each on 4 vCPUs (AMD EPYC, Intel Xeon).", "relaxation of the lowest candidates by B3LYP-D4 in C-PCM water, in PySCF, 5 runs (2 to 15 atoms): 12 to 294 s each on 4 vCPUs (AMD EPYC, Intel Xeon).", "vibrations by B3LYP-D4 in C-PCM water, in PySCF, 5 runs (2 to 15 atoms): 7 to 311 s each on 4 vCPUs (AMD EPYC, Intel Xeon).", "search by a learned potential (OrbMol-v2) plus a model of solvation (15 atoms): 392 s on 16 vCPUs (AMD EPYC).", "def2-TZVPD single points in PySCF, in four functionals in SMD water, and in ωB97M-V also in C-PCM and a vacuum, 12 runs (2 to 25 atoms): 11 to 751 s each on 4 vCPUs (AMD EPYC, Intel Xeon).", "ωB97M-V/def2-QZVPPD single point in SMD water, in PySCF, 7 runs (25 atoms): 190 to 251 s each on 16 vCPUs (AMD EPYC, Intel Xeon).", "ωB97M-V/def2-QZVPPD single point in SMD water, in PySCF, 2 runs (10 to 15 atoms): 55 to 108 s each on 4 vCPUs (AMD EPYC)."]}